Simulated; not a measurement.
{"formula": "Yb(BH4)2", "space_group": "P4_2/m", "property": "spin–orbit splittings at the band edges", "method": {"name": "r²SCAN with spin–orbit coupling", "program": "dft", "known_error": "In our tests on 11 semiconductors with no atom heavier than tellurium, r²SCAN's split-off energies were typically 5% under the measured ones (in Carrier and Wei, arXiv:cond-mat/0403409), while its gaps are usually too narrow, and its spin splittings have had only one test against measurement (Sakano et al., arXiv:1205.3005)."}, "notes": ["The bands, and so the gap, were made self-consistent with spin–orbit coupling, with no atom moved.", "The crystal has an inversion, which with time reversal keeps every level twofold, so no band's spins are split.", "The remaining notes are on the crystal's structure and ground state.", "r²SCAN binds trivalent Yb too weakly, by about 0.6 eV for each Yb atom beyond its usual error, and divalent YbCl₂ by 0.4, in our tests against measurement.", "r²SCAN puts ytterbium's filled 4f states too high, so the real gap may be much wider than r²SCAN's.", "With spin–orbit coupling a gap in r²SCAN is usually too narrow, so it needn't be nearer the real one than the gap without."], "caution": "The crystal's structure or ground state is in some doubt; see the notes after the results.", "structure": {"cell": {"a": 6.632, "c": 4.323}, "sites": [["Yb", "2c", 0, 0.5, 0], ["B", "4j", 0.2769, 0.1855, 0], ["H", "4j", 0.0943, 0.1701, 0], ["H", "4j", 0.3354, 0.0115, 0], ["H", "8k", 0.2763, 0.6638, 0.2707]], "relaxed_in": "r²SCAN", "starting_structure": "a calculated one from the Open Quantum Materials Database"}, "values": {"r²SCAN_gap_without_the_coupling_eV": 1.11, "r²SCAN_gap_with_the_coupling_eV": 0.61, "valence_top_at": "M", "conduction_bottom_at": "Γ", "valence_spin_splitting_meV": 0, "valence_spin_splitting_coefficient_α_eV_Å": 0, "conduction_spin_splitting_meV": 0, "conduction_spin_splitting_coefficient_α_eV_Å": 0}, "ground_state": {"method": "r²SCAN", "program": "dft", "energy_above_hull_meV_per_atom": 14, "magnetic_order": "none"}, "notes_on_the_results": {"notes": ["Without the coupling, neither edge is a threefold level that lies clear of the other bands, so no split-off energy is given.", "The remaining notes are on the crystal's structure and ground state.", "The crystal's relaxation began in space group P-4 with 22 atoms in the primitive cell, and ended within 0.03 Å of the higher symmetry of space group P4_2/m.", "The crystal lies 14 meV per atom above another structure of this formula, one built by analogy with a form of CaB₂H₈, in space group C2/c."]}, "run_times": {"this_property": ["r²SCAN+SOC single point with band energies (22 atoms, 48 k-points, with a search for the band edges over many further k-points): 10 s on 16 vCPUs (Intel Xeon)."]}}